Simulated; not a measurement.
{"formula": "BaNiRuO6", "space_group": "C2", "property": "phonon spectrum", "method": {"name": "harmonic phonons by finite displacements in r²SCAN+U", "program": "Our DFT code for the forces and phonopy 4.13 for the interpolation, with our own scripts for the force constants and sums", "known_error": "In our tests of r²SCAN, 11 of 136 crystals with a measured structure had an imaginary mode, and in 7 crystals whose lowest mode was at 20i to 73i cm⁻¹, VASP's lay within 9 cm⁻¹ of it."}, "notes": ["The force constants are from frozen waves at 6 distinct wavevectors, on a superlattice that is at least 10 Å across.", "The LO–TO splitting is from Born charges and ε∞ found by perturbation theory in our DFT code with PBEsol+U, on the crystal as relaxed in PBEsol+U, with a U of 6.2 eV on Ni and 3.5 eV on Ru, so the longitudinal modes and the highest frequency are less sure than the rest.", "The optical frequencies at Γ are without the shift of the longitudinal modes.", "The zone's boundary is listed only where a wave doubles the cell.", "The dispersion's lines are in the reciprocal axes of the conventional cell, and run from Γ up to the wave that doubles the primitive cell. A point with * is interpolated, which is least sure for the lowest branches, and can make a real mode imaginary. At ζ = 0 the longitudinal modes have their shift for that direction.", "A negative frequency is an imaginary one.", "Wavevectors q are in the reciprocal axes of the conventional cell. After ≡ comes the shortest equivalent one.", "The remaining notes are on the crystal's structure and ground state.", "r²SCAN+U can choose the wrong magnetic order, or give one to a crystal that really has none."], "caution": "Some of these results are doubtful; see the notes after them.", "structure": {"cell": {"a": 5.057, "b": 9.005, "c": 5.593, "beta": 91.35}, "sites": [["Ba", "2a", 0, 0, 0], ["Ni", "2b", 0, 0.3343, 0.5], ["Ru", "2b", 0, 0.6676, 0.5], ["O", "4c", 0.099, 0.5127, 0.3059], ["O", "4c", 0.201, 0.8077, 0.3139], ["O", "4c", 0.2096, 0.207, 0.3013]], "relaxed_in": "r²SCAN+U (U = 2.4 eV on Ni)", "starting_structure": "a calculated one from the Alexandria database"}, "values": {"has_imaginary_modes": true, "most_imaginary_frequency_cm-1": -81, "most_imaginary_at": "Γ", "highest_frequency_cm-1": 732, "optical_frequencies_at_gamma_cm-1": [-81, 86, 92, 106, 190, 197, 219, 226, 236, 308, 327, 350, 376, 425, 465, 480, 497, 525, 577, 596, 632, 649, 654, 728], "highest_longitudinal_frequency_at_gamma_cm-1": 732, "frequencies_at_zone_boundary_cm-1": {"q = (0, 0, 1/2)": [-65, 59, 68, 71, 74, 96, 128, 182, 185, 220, 226, 236, 313, 328, 351, 379, 437, 476, 480, 516, 527, 577, 595, 634, 636, 704, 721], "q = (1, 0, 0) ≡ (0, 1, 0)": [-55, 34, 86, 89, 92, 134, 182, 202, 211, 219, 223, 256, 267, 340, 346, 401, 450, 467, 491, 540, 543, 574, 589, 591, 643, 695, 731], "q = (1/2, 1/2, 1/2)": [-51, 50, 72, 77, 110, 134, 146, 189, 202, 227, 236, 260, 273, 300, 356, 398, 461, 481, 494, 504, 548, 583, 605, 622, 658, 678, 713], "q = (1, 0, 1/2) ≡ (0, 1, 1/2)": [-41, 42, 72, 88, 89, 140, 176, 208, 209, 219, 223, 248, 266, 351, 353, 402, 450, 456, 478, 535, 548, 588, 594, 609, 658, 684, 714], "q = (1/2, 1/2, 0)": [28, 35, 69, 79, 95, 132, 141, 189, 201, 234, 241, 261, 273, 297, 354, 400, 458, 460, 496, 516, 533, 583, 609, 618, 654, 697, 715]}, "dispersion_cm-1": {"(ζ, 0, 0)": {"ζ = 0": [0, 0, 0, 77, 92, 95, 132, 197, 202, 220, 228, 236, 308, 327, 351, 378, 425, 480, 497, 500, 525, 596, 613, 632, 649, 674, 728], "ζ = 1/2*": [51, 53, 77, 88, 98, 118, 151, 170, 193, 238, 243, 272, 283, 297, 333, 407, 450, 469, 498, 511, 531, 583, 610, 617, 666, 686, 716], "ζ = 1": [-55, 34, 86, 89, 92, 134, 182, 202, 211, 219, 223, 256, 267, 340, 346, 401, 450, 467, 491, 540, 543, 574, 589, 591, 643, 695, 731]}, "(0, ζ, 0)": {"ζ = 0": [-81, 0, 0, 0, 86, 101, 106, 190, 197, 219, 226, 238, 313, 328, 350, 376, 461, 465, 487, 497, 526, 577, 598, 632, 654, 687, 732], "ζ = 1/2*": [-50, -10, 58, 80, 88, 115, 136, 192, 194, 224, 232, 262, 290, 328, 339, 390, 463, 466, 486, 511, 534, 576, 595, 617, 647, 691, 731], "ζ = 1": [-55, 34, 86, 89, 92, 134, 182, 202, 211, 219, 223, 256, 267, 340, 346, 401, 450, 467, 491, 540, 543, 574, 589, 591, 643, 695, 731]}, "(0, 0, ζ)": {"ζ = 0": [-81, 0, 0, 0, 92, 98, 126, 193, 197, 219, 236, 240, 308, 327, 350, 376, 425, 468, 480, 504, 525, 577, 596, 642, 649, 687, 728], "ζ = 1/4*": [-73, 35, 37, 62, 86, 94, 127, 186, 192, 219, 231, 238, 311, 327, 351, 378, 431, 472, 480, 509, 526, 577, 596, 638, 643, 695, 726], "ζ = 1/2": [-65, 59, 68, 71, 74, 96, 128, 182, 185, 220, 226, 236, 313, 328, 351, 379, 437, 476, 480, 516, 527, 577, 595, 634, 636, 704, 721]}}, "density_of_states": {"bin_width_cm-1": 40, "percent_of_modes": [2, 8, 8, 4, 7, 9, 5, 5, 5, 3, 1, 7, 7, 5, 6, 5, 5, 5, 1], "percent_imaginary": 2.3}, "mean_frequency_cm-1": null, "zero_point_energy_meV_per_atom": null, "vibrational_entropy_J_per_K_mol_atoms": null, "isochoric_heat_capacity_J_per_K_mol_atoms": null}, "ground_state": {"method": "r²SCAN+U", "program": "our DFT code", "energy_above_hull_meV_per_atom": 85, "magnetic_order": "antiferromagnetic"}, "notes_on_the_results": {"notes": ["There are imaginary modes at 5 of the 6 wavevectors that were calculated. The lowest calculated mode is 81i cm⁻¹ at Γ. It has 88% of its kinetic energy on O and 11% on Ba. O moves furthest. So the crystal would distort at 0 K, unless zero-point motion prevents it. Heat can make such a structure stable, which harmonic phonons can't show.", "The sums over the modes don't count as values, since they need every mode to be real. With every imaginary mode, which is 2.3% of all, taken as a real one of the same size, the sums over the zone give a mean frequency of 347 cm⁻¹, a zero-point energy of 64.5 meV per atom, and at 298 K an entropy of 22.8 and a heat capacity of 19.1 J/(K·mol of atoms). The lowest gap in the spectrum runs from 357 to 376 cm⁻¹.", "The forces are those of its calculated antiferromagnetic order at 0 K.", "The remaining notes are on the crystal's structure and ground state.", "The crystal has moments on Ru, which has no U, and in our tests on such compounds the gap in r²SCAN+U was typically a third of HSE06's.", "The ground state leaves out spin–orbit coupling, which is strong on Ru, and can change or remove the moments, and with them the order and any gap."]}, "run_times": {"this_property": ["Our DFT code, r²SCAN+U single point, 131 runs (spin-polarised): from 38 s (18 atoms, 240 k-points) to 3.5 min (36 atoms, 120 k-points) on 16 vCPUs, summing to 2.9 h.", "Our DFT code, PBEsol+U single point, 4 runs (18 atoms, spin-polarised): from 11 s (24 k-points, light settings) to 20 s (36 k-points) on 4 vCPUs (AMD EPYC), summing to 59 s.", "Our DFT code, PBEsol+U single point, 2 runs (18 atoms, spin-polarised): 16 s (144 k-points) and 19 s (192 k-points) on 16 vCPUs (AMD EPYC).", "Our DFT code, PBEsol+U search for the lowest filling of the orbitals, 2 runs (18 atoms, 12 k-points, spin-polarised, light settings): 8 to 26 s each on 4 vCPUs (AMD EPYC).", "Our DFT code, PBEsol+U relaxation (18 atoms, 80 k-points, spin-polarised, 9 steps): 24 s on 16 vCPUs (AMD EPYC).", "Our DFT code, PBEsol+U single point with band energies, 2 runs (18 atoms, 144 k-points, spin-polarised): 23 s (bands at 43 k-points) and 60 s (bands at 161 k-points) on 16 vCPUs (AMD EPYC).", "Our DFT code, PBEsol+U DFPT permittivity and Born charges with their ground state (18 atoms, 144 k-points, further k-points of its own for the field's response, spin-polarised): 94 s on 16 vCPUs (AMD EPYC).", "phonopy, phonon spectrum and thermal properties from given force constants (9 atoms): 5 s on 4 vCPUs (AMD EPYC).", "phonopy, phonon density of states from given force constants (9 atoms): 3 s on 4 vCPUs (AMD EPYC).", "phonopy, phonon dispersion from given force constants (9 atoms): 2 s on 4 vCPUs (AMD EPYC).", "Together these used 47 vCPU-hours."]}}